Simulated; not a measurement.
{"formula": "La3Mg2Ga4", "space_group": "C2/m", "property": "plasma frequency and Fermi velocity", "method": {"name": "r²SCAN", "program": "The DFT code and BoltzTraP2 26.3.1", "known_error": "In our tests on 28 metals, its plasma frequencies missed the measured ones by 13% in the median and were mostly too high, most of all in the magnets Fe and FeSn, at 1.7 and 2.6 times the measured."}, "notes": ["BoltzTraP2 interpolated the bands from 5612 irreducible k-points. The sums over the Fermi surface are at 300 K, without spin–orbit coupling. The plasma frequency is Drude's, unscreened. All electrons are taken to have one mean free path λ, which isn't calculated. Correlations that make electrons heavier are left out."], "structure": {"cell": {"a": 11.58, "b": 4.566, "c": 9.003, "beta": 107.16}, "sites": [["La", "2a", 0, 0, 0], ["La", "4i", 0.3677, 0, 0.3055], ["Mg", "4i", 0.3277, 0, 0.6575], ["Ga", "4i", 0.0747, 0, 0.4152], ["Ga", "4i", 0.2831, 0, 0.9445]], "relaxed_in": "r²SCAN", "starting_structure": "a calculated one from the Alexandria database"}, "values": {"plasma_frequency_eV": 2.42, "rms_fermi_velocity_1e5_m_per_s": 3.45, "resistivity_times_mean_free_path_1e-16_ohm_m2": 30.2, "lowest_plasma_frequency_eV": 1.74, "highest_plasma_frequency_eV": 2.95, "resistivity_times_mean_free_path_along_best_axis_1e-16_ohm_m2": 21.5, "resistivity_times_mean_free_path_along_worst_axis_1e-16_ohm_m2": 51.6}, "ground_state": {"method": "r²SCAN", "program": "dft", "energy_above_hull_meV_per_atom": 72, "magnetic_order": "none"}, "notes_on_the_results": {"notes": ["The plasma frequency is 2.95 eV along b, 2.41 at 8° from a and 1.74 at 8° from the normal to the ab plane, with a root mean square of 2.42. On their own k-mesh, these sums have 0.48 states per eV and atom at the Fermi level.", "The resistivity times λ is 21.5 × 10⁻¹⁶ Ω m² along b, 29.8 at 5° from a and 51.6 at 5° from the normal to the ab plane, with a harmonic mean of 30.2."]}, "run_times": {"this_property": ["r²SCAN single point with band energies, 10 runs (9 atoms, 240 k-points): from 15 s (bands at 112 k-points) to 72 s (bands at 2,806 k-points) on 16 vCPUs (AMD EPYC), summing to 6.0 min.", "BoltzTraP2, band interpolation and Boltzmann transport, 4 runs (9 atoms, 6 bands): from 3 s (262 irreducible k-points) to 19 s (2,018 irreducible k-points) on 4 vCPUs (AMD EPYC), summing to 32 s.", "BoltzTraP2, band interpolation and Boltzmann transport (9 atoms, 6 bands, 5,612 irreducible k-points): 98 s on 32 vCPUs (AMD EPYC).", "Together these used 2.5 vCPU-hours."]}}